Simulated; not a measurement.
{"formula": "C6H7BrO3", "space_group": "P2_12_12_1", "property": "point defect", "of": {"defect": "O vacancy", "site": ["O", "4a", 0.1795, 0.5268, 0.7352]}, "method": {"name": "DD-RSH-CAM supercell at one k-point, with the atoms held where r²SCAN+rVV10 left them after a search in PBEsol, and corrected for its size", "program": "VASP 6.6.1, with our DFT code for the band gap and the permittivities, and pydefect 0.10.1 for the correction", "known_error": "Seven anion vacancies' levels were 0.2 eV from measured ones on average."}, "notes": ["The remaining notes are on the crystal's structure and ground state.", "In a crystal of molecules, the gap in r²SCAN+rVV10 was typically 35 to 45% narrower than by G₀W₀ in our tests."], "caution": "Some of these results are doubtful; see the notes after them.", "values": {"stable_charges": null, "transition_levels": null}, "structure": {"cell": {"a": 6.341, "b": 8.372, "c": 12.366}, "sites": [["C", "4a", 0.0235, 0.1794, 0.1755], ["C", "4a", 0.0422, 0.5949, 0.4089], ["C", "4a", 0.1025, 0.4437, 0.8282], ["C", "4a", 0.1147, 0.7229, 0.2307], ["C", "4a", 0.1725, 0.3553, 0.7331], ["C", "4a", 0.2374, 0.4643, 0.9278], ["H", "4a", 0.0653, 0.9589, 0.6573], ["H", "4a", 0.0922, 0.2513, 0.3917], ["H", "4a", 0.0552, 0.3065, 0.6779], ["H", "4a", 0.1363, 0.8533, 0.23], ["H", "4a", 0.1842, 0.2231, 0.1806], ["H", "4a", 0.1672, 0.3969, 0.9949], ["H", "4a", 0.1613, 0.6483, 0.0226], ["O", "4a", 0.0158, 0.6733, 0.132], ["O", "4a", 0.1795, 0.5268, 0.7352], ["O", "4a", 0.2369, 0.6296, 0.9536], ["Br", "4a", 0.1533, 0.0412, 0.9791]], "relaxed_in": "r²SCAN+rVV10", "starting_structure": "a measured one from the Crystallography Open Database"}, "ground_state": {"method": "r²SCAN+rVV10", "program": "our DFT code", "energy_above_hull_meV_per_atom": 347, "magnetic_order": "none"}, "notes_on_the_results": {"notes": ["Charges from +2 to −2 were calculated, in a supercell of 136 atoms whose images lie 10.5 Å apart. There, at one mean-value k-point, away from Γ, VASP relaxed twelve defect structures with PBEsol, and then, with r²SCAN+rVV10, the best at each charge that the defect held. A relaxation stops, often at its first step in the second functional, once it is predicted to gain under 4 meV more in the first or 8 meV in the second, and that gain is counted. One that runs out of steps may have up to 50 meV left. The size correction (after Kumagai and Oba) uses a static permittivity of 3.1 to 4.1 by axis. Of three sites it is on the one that is lowest at a charge of 0, by 0.91 and 0.99 eV in PBEsol. Its other charges were started only there, and on another site its levels may differ.", "VASP then ran DD-RSH-CAM on two of the defect's structures and on the perfect cell, with the atoms held. Those are the states that were stable in r²SCAN or might become so, and the hybrid hasn't tested any other charge. The valence-band top is the perfect cell's highest level, moved by r²SCAN's step from its k-point to the true top, and the gap of 7.3 eV is DD-RSH-CAM's by our DFT code. DD-RSH-CAM's share of exact exchange falls from 100% at short range to 36% at long range, which is the inverse of the crystal's electronic permittivity, and is half way between at 0.4 Å.", "Its levels in DD-RSH-CAM aren't settled, since at a charge of −1 a carrier has a wide orbital, which in so small a cell gains up to 0.6 eV too much by exchange with itself.", "Counting from the valence-band top, the study from r²SCAN+rVV10's energies, in HSE06's gap of 5.4 eV, has no level in the gap.", "These further numbers aren't settled. By DD-RSH-CAM's own states, at 0 and −1, (0/−1) lies 0.01 eV below the conduction-band bottom. The energy of so spread an electron depends on the cell. At its one k-point, the perfect crystal's lowest empty level lies 0.18 eV above the conduction-band bottom, and the electron gains up to 0.58 eV by exchange with itself.", "The remaining notes are on the crystal's structure and ground state.", "Its volume ends 5% smaller than in the measured structure from which it began. The calculation leaves out thermal and zero-point expansion."]}, "run_times": {"this_property": ["Our DFT code, r²SCAN DFPT permittivity and Born charges with their ground state (68 atoms, 18 k-points, further k-points of its own for the field's response): 32 s on 16 vCPUs (Intel Xeon).", "Our DFT code, RPA@r²SCAN dielectric matrix at one q-point with its ground state (68 atoms, 2 k-points, 2,738 empty bands, 100 eV screening cutoff): 4.9 min on 16 vCPUs (Intel Xeon).", "Our DFT code, DD-RSH-CAM single point (68 atoms, 12 k-points): 1.8 min on 32 vCPUs (Intel Xeon).", "Our DFT code, r²SCAN single point, 2 runs (68 atoms): 13 s (18 k-points) and 17 s (72 k-points) on 16 vCPUs.", "Our DFT code, r²SCAN single point with band energies, 3 runs (68 atoms): from 9 s (18 k-points, bands at 4 k-points) to 26 s (18 k-points, bands at 36 k-points) on 16 vCPUs (AMD EPYC), summing to 53 s.", "Our DFT code, HSE06 single point (68 atoms, 12 k-points): 82 s on 32 vCPUs (Intel Xeon).", "Our DFT code, r²SCAN DFPT Γ-point phonons, permittivity and Born charges with their ground state (68 atoms, 18 k-points, further k-points of its own for the field's response): 2.6 min on 16 vCPUs (AMD EPYC).", "pydefect, finite-size charge corrections, 10 runs: 2 to 3 s each on 4 vCPUs (AMD EPYC), summing to 21 s.", "Its runs, timed or not, include those on the perfect crystal, and the semilocal search for the defect's structures."]}}